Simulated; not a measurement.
{"material": "amorphous SiO₂/largely crystalline HfO₂ with an oxide layer of 75% B and 25% Hg", "family": "dipole layers between amorphous silica and largely crystalline hafnia", "design": {"dopant": "Hg", "codopant": "B", "share": 75}, "added_cations_1e14_per_cm2": {"B": 5.44, "Hg": 1.81}, "method": "Learned potentials made this structure. NEP89 quenched the two films, and PET-MAD relaxed them, and then, with every mass set to 25 u, melted the middle of the stack at 5000 K, held it at 3200 K for 4.5 ps, cooled it to 1400 K in 9 ps and then to 100 K, and relaxed it. r²SCAN at 500 eV (PAW, Γ point, dipole correction) then relaxed it for up to 12 steps, towards 0.12 eV/Å. Atoms tagged 0 stayed where the potentials put them, and those tagged 2 moved as one body. The undoped stacks' and crystalline oxides' values were calculated beforehand in the DFT code, with the same PAW files. A threshold shift is the vacuum step of a blank, which is the same stack with a layer of HfO₂, less this stack's.", "check_against_measurements": "This method missed its check: for six elements, differences between mean shifts were 0.32 V off, where 0.25 was allowed and predicting no change gives 0.44. That supports a large change's direction, and not its size. The other quantities are unchecked. No measured shift was compared for B. No measured shift was compared for Hg.", "limits": "There is no silicon channel, gate metal or fixed charge, and the layer was put at the interface by hand. The potentials have no explicit long-range electrostatics. PET-MAD's energies favour large dipoles more than r²SCAN's do, so it probably exaggerates differences between layers. The slab's free faces can set its gap. The melt's height is fixed by an assumed volume for each oxide, which the added thickness mostly repeats.", "note": "This is one small glass. Its step scatters from glass to glass by 0.6 to 1.2 V, depending on the layer, so only the mean of many is a prediction. A state's shares are as the DFT code divides it among the atoms, and another division would give other shares.", "zero_of_the_shifts": "The blank only adds HfO₂ to HfO₂, which should shift nothing, yet its vacuum step lies 0.26 ± 0.05 V from that of the stack with no layer, for an unknown cause. So the zero of these shifts is unsure by about that much, and those from the blank were mostly more negative than the measured ones.", "threshold_shift_of_all_cells_V": {"mean": -0.563, "standard_error": 0.1, "cells": 96, "mean_from_the_stack_with_no_layer": -0.303}, "r2SCAN": {"vacuum_step_hafnia_less_silica_eV": -1.318, "slab_gap_eV": 2.999, "highest_filled_state_shares": {"Si": 0.0, "O": 0.92, "Hf": 0.05, "B": 0.0, "Hg": 0.03}, "lowest_empty_state_shares": {"Si": 0.01, "O": 0.45, "Hf": 0.07, "B": 0.03, "Hg": 0.44}, "threshold_shift_V": -1.084, "largest_force_left_eV_per_angstrom": 0.082, "dopants": {"B": {"effective_coordination_number": 2.82, "oxygen_bond_angstrom": 1.351, "share_of_its_oxygens_on_Si": 0.27, "share_of_its_oxygens_on_Hf": 0.53}, "Hg": {"effective_coordination_number": 3.96, "oxygen_bond_angstrom": 2.288, "share_of_its_oxygens_on_Si": 0.0, "share_of_its_oxygens_on_Hf": 0.91}}, "Si_O_Si_bridges": 44, "oxygens_on_one_Si": 8, "O_O_bonds": 0}, "structure_from_the_learned_potentials": {"cell_angstrom": [10.5, 10.5, 29.0], "elements": "Si O O O O O Si Si Si O O Si O O O O Si O Si O O Si Si O O O Si O O Si O O Si Si O Si O Si O O Si Si Si O O O O O Si O O O O O O O O O Si O O O Si O Si O Si O O O Si O Hf Hf Hf O O O O O O O O O O O O Hf Hf Hf O O Hf Hf Hf O Hf Hf O Hf Hf O O O O O Hf O O O Hf Hf O Hf O O O Hf O Hf O O O O O O O O Hf O O O O O O Hf Hf Hf O Hf O O O O O O B B B B B O Hg Hg O O O O B O O O O", "tags": "1110001011101001010110000001010001111000110010010101001010110110100101012222112221122111111211222121212111221111211122122111122222122121222111221111111111111111111", "positions_angstrom": [[9.551, 6.455, 11.065], [8.849, 5.425, 10.025], [3.653, 1.031, 10.416], [1.648, 9.165, 5.748], [3.771, 7.743, 5.37], [7.476, 1.032, 6.011], [1.602, 2.454, 13.032], [8.667, 5.42, 8.424], [8.96, 6.022, 14.045], [8.063, 1.179, 13.725], [3.705, 7.721, 9.971], [5.131, 8.196, 6.157], [9.722, 7.96, 10.465], [7.151, 5.95, 8.305], [3.136, 3.356, 7.314], [2.486, 9.081, 11.615], [9.757, 3.975, 6.402], [8.804, 6.51, 12.489], [4.71, 3.02, 7.286], [2.57, 4.561, 15.23], [1.96, 4.396, 9.494], [0.182, 9.459, 6.364], [2.316, 7.725, 6.067], [6.136, 0.165, 8.034], [9.752, 8.157, 6.027], [8.655, 4.036, 7.591], [6.038, 0.501, 6.474], [1.854, 1.011, 12.317], [9.465, 2.635, 5.597], [1.815, 4.953, 11.047], [4.958, 1.707, 6.348], [1.26, 6.576, 5.648], [10.224, 6.617, 6.212], [3.054, 0.141, 11.719], [4.494, 3.182, 15.558], [4.947, 2.018, 10.242], [4.655, 7.868, 12.437], [5.891, 5.716, 7.316], [1.317, 1.88, 8.615], [0.708, 3.971, 7.119], [6.594, 10.353, 9.587], [3.332, 7.651, 11.506], [0.189, 0.71, 8.774], [9.818, 6.382, 7.784], [9.073, 9.769, 12.213], [0.458, 9.828, 7.94], [9.933, 0.17, 5.648], [6.355, 1.25, 10.411], [9.016, 1.282, 6.365], [1.919, 3.644, 11.964], [6.062, 6.858, 6.142], [10.463, 0.167, 10.266], [9.345, 1.273, 7.985], [4.539, 5.926, 8.207], [5.809, 9.312, 10.588], [2.402, 7.455, 7.677], [8.201, 7.121, 14.983], [9.585, 5.311, 5.474], [8.142, 10.109, 13.484], [2.861, 6.094, 11.644], [4.741, 8.423, 7.728], [4.427, 10.477, 12.585], [9.348, 9.528, 10.664], [5.104, 2.772, 8.83], [5.47, 9.281, 12.201], [5.697, 9.625, 5.651], [1.774, 3.389, 8.184], [0.476, 5.774, 11.271], [5.662, 4.224, 6.716], [4.888, 3.193, 11.407], [3.788, 7.325, 8.484], [8.116, 9.85, 9.649], [4.411, 4.472, 23.19], [7.911, 9.724, 23.208], [6.161, 1.807, 22.093], [7.911, 0.692, 21.816], [2.687, 1.368, 20.041], [7.408, 3.382, 18.584], [6.163, 8.43, 23.577], [4.412, 3.218, 21.605], [7.915, 8.473, 21.622], [0.126, 2.576, 13.623], [0.85, 7.872, 17.384], [6.159, 5.619, 23.622], [6.158, 0.373, 23.629], [2.798, 2.481, 14.122], [2.54, 6.87, 19.815], [2.902, 7.973, 18.006], [4.333, 0.362, 19.264], [6.547, 6.92, 17.83], [8.215, 5.956, 18.059], [4.411, 0.691, 21.808], [8.93, 2.732, 14.64], [0.865, 5.257, 19.673], [4.41, 9.726, 23.205], [0.911, 0.692, 21.808], [0.911, 4.473, 23.195], [8.135, 5.018, 19.715], [4.413, 8.471, 21.621], [5.756, 3.333, 17.103], [7.91, 4.471, 23.193], [2.502, 9.614, 19.055], [2.661, 0.376, 23.626], [6.137, 5.25, 16.578], [6.99, 8.575, 18.918], [4.173, 4.13, 18.152], [2.663, 7.061, 22.102], [9.658, 3.18, 23.568], [9.88, 3.876, 19.39], [5.96, 8.126, 16.268], [4.153, 5.403, 19.659], [0.927, 0.266, 19.597], [9.664, 8.432, 23.578], [7.902, 10.065, 19.691], [9.698, 6.41, 20.125], [4.778, 1.682, 17.995], [7.912, 5.947, 21.81], [9.66, 1.81, 22.097], [1.25, 5.242, 17.728], [9.662, 7.063, 22.103], [2.663, 5.62, 23.623], [9.52, 1.108, 19.989], [8.01, 0.618, 17.851], [10.029, 9.32, 18.806], [0.777, 1.574, 18.126], [2.662, 3.18, 23.56], [0.906, 3.219, 21.611], [9.662, 0.375, 23.63], [2.661, 1.809, 22.091], [7.91, 3.22, 21.608], [9.769, 2.958, 16.389], [9.661, 5.62, 23.623], [0.913, 5.944, 21.809], [6.258, 10.442, 16.325], [0.911, 8.47, 21.621], [9.207, 2.407, 18.164], [0.911, 9.726, 23.204], [6.162, 7.062, 22.101], [6.16, 3.178, 23.562], [1.402, 5.985, 15.936], [6.214, 5.877, 19.897], [7.241, 2.088, 16.183], [4.412, 5.945, 21.804], [2.661, 8.432, 23.575], [5.135, 4.908, 13.226], [6.721, 9.381, 13.177], [7.153, 0.843, 16.769], [5.572, 9.33, 16.738], [8.701, 8.278, 15.528], [5.005, 4.058, 12.348], [10.164, 8.494, 17.694], [2.535, 4.369, 20.165], [4.712, 6.157, 15.206], [2.437, 2.892, 17.996], [6.2, 0.551, 20.054], [0.001, 6.075, 14.559], [8.797, 9.433, 14.815], [4.51, 6.819, 18.253], [3.306, 3.411, 14.982], [2.907, 7.298, 16.006], [8.338, 4.54, 14.166], [4.486, 9.453, 17.611], [9.09, 8.326, 16.844]]}, "structure_after_r2SCAN": {"cell_angstrom": [10.5, 10.5, 29.0], "elements": "Si O O O O O Si Si Si O O Si O O O O Si O Si O O Si Si O O O Si O O Si O O Si Si O Si O Si O O Si Si Si O O O O O Si O O O O O O O O O Si O O O Si O Si O Si O O O Si O Hf Hf Hf O O O O O O O O O O O O Hf Hf Hf O O Hf Hf Hf O Hf Hf O Hf Hf O O O O O Hf O O O Hf Hf O Hf O O O Hf O Hf O O O O O O O O Hf O O O O O O Hf Hf Hf O Hf O O O O O O B B B B B O Hg Hg O O O O B O O O O", "tags": "1110001011101001010110000001010001111000110010010101001010110110100101012222112221122111111211222121212111221111211122122111122222122121222111221111111111111111111", "positions_angstrom": [[9.596, 6.416, 11.063], [8.86, 5.42, 10.016], [3.717, 1.001, 10.397], [1.648, 9.165, 5.748], [3.771, 7.743, 5.37], [7.476, 1.032, 6.011], [1.651, 2.432, 13.026], [8.667, 5.42, 8.424], [9.023, 6.007, 14.016], [8.122, 1.152, 13.613], [3.735, 7.71, 9.972], [5.131, 8.196, 6.157], [9.834, 7.907, 10.439], [7.151, 5.95, 8.305], [3.136, 3.356, 7.314], [2.515, 9.082, 11.602], [9.757, 3.975, 6.402], [8.831, 6.513, 12.47], [4.71, 3.02, 7.286], [2.72, 4.575, 15.096], [1.971, 4.372, 9.506], [0.182, 9.459, 6.364], [2.316, 7.725, 6.067], [6.136, 0.165, 8.034], [9.752, 8.157, 6.027], [8.655, 4.036, 7.591], [6.038, 0.501, 6.474], [1.902, 1.004, 12.285], [9.465, 2.635, 5.597], [1.849, 4.914, 11.069], [4.958, 1.707, 6.348], [1.26, 6.576, 5.648], [10.224, 6.617, 6.212], [3.102, 0.133, 11.703], [4.61, 3.135, 15.423], [5.009, 1.99, 10.231], [4.672, 7.859, 12.429], [5.891, 5.716, 7.316], [1.317, 1.88, 8.615], [0.708, 3.971, 7.119], [6.633, 10.318, 9.569], [3.349, 7.652, 11.501], [0.189, 0.71, 8.774], [9.818, 6.382, 7.784], [9.097, 9.673, 12.173], [0.458, 9.828, 7.94], [9.933, 0.17, 5.648], [6.427, 1.229, 10.376], [9.016, 1.282, 6.365], [2.077, 3.63, 11.998], [6.062, 6.858, 6.142], [10.462, 0.149, 10.257], [9.345, 1.273, 7.985], [4.539, 5.926, 8.207], [5.835, 9.298, 10.579], [2.402, 7.455, 7.677], [8.269, 7.108, 14.945], [9.585, 5.311, 5.474], [8.184, 10.074, 13.438], [2.834, 6.117, 11.641], [4.741, 8.423, 7.728], [4.467, 10.466, 12.579], [9.388, 9.462, 10.627], [5.104, 2.772, 8.83], [5.501, 9.263, 12.192], [5.697, 9.625, 5.651], [1.774, 3.389, 8.184], [0.457, 5.626, 11.321], [5.662, 4.224, 6.716], [4.974, 3.135, 11.417], [3.788, 7.325, 8.484], [8.143, 9.757, 9.608], [4.536, 4.289, 23.106], [8.036, 9.542, 23.124], [6.286, 1.625, 22.009], [8.036, 0.51, 21.732], [2.813, 1.272, 19.948], [7.54, 3.313, 18.458], [6.288, 8.248, 23.493], [4.537, 3.036, 21.521], [8.04, 8.291, 21.539], [0.14, 2.59, 13.5], [0.96, 7.798, 17.309], [6.284, 5.437, 23.538], [6.283, 0.191, 23.545], [2.753, 2.388, 14.208], [2.659, 6.757, 19.739], [3.012, 7.895, 17.93], [4.462, 0.286, 19.162], [6.658, 6.849, 17.743], [8.342, 5.901, 17.967], [4.536, 0.509, 21.724], [8.974, 2.701, 14.564], [0.999, 5.173, 19.572], [4.535, 9.544, 23.121], [1.036, 0.51, 21.725], [1.036, 4.291, 23.111], [8.26, 4.926, 19.596], [4.538, 8.289, 21.537], [5.863, 3.275, 16.987], [8.034, 4.289, 23.109], [2.617, 9.518, 18.992], [2.786, 0.194, 23.542], [6.241, 5.19, 16.489], [7.099, 8.524, 18.806], [4.282, 4.051, 18.037], [2.788, 6.879, 22.018], [9.782, 2.997, 23.484], [10.017, 3.792, 19.262], [6.062, 8.062, 16.182], [4.267, 5.313, 19.559], [1.054, 0.189, 19.505], [9.789, 8.25, 23.494], [8.027, 9.988, 19.596], [9.832, 6.298, 20.034], [4.912, 1.609, 17.904], [8.036, 5.765, 21.726], [9.785, 1.628, 22.013], [1.423, 5.187, 17.626], [9.787, 6.88, 22.019], [2.788, 5.438, 23.539], [9.646, 1.028, 19.9], [8.12, 0.551, 17.761], [10.144, 9.247, 18.736], [0.906, 1.49, 18.022], [2.787, 2.998, 23.477], [1.031, 3.037, 21.527], [9.787, 0.193, 23.546], [2.786, 1.626, 22.007], [8.035, 3.038, 21.524], [9.885, 2.87, 16.277], [9.786, 5.438, 23.539], [1.038, 5.762, 21.725], [6.354, 10.378, 16.261], [1.036, 8.288, 21.537], [9.342, 2.322, 18.058], [1.036, 9.544, 23.12], [6.287, 6.88, 22.017], [6.285, 2.996, 23.478], [1.512, 5.958, 15.848], [6.338, 5.783, 19.801], [7.346, 2.009, 16.075], [4.537, 5.762, 21.72], [2.786, 8.25, 23.491], [5.28, 4.964, 13.112], [6.753, 9.354, 13.161], [7.258, 0.772, 16.686], [5.673, 9.262, 16.663], [8.778, 8.266, 15.477], [5.132, 4.053, 12.3], [10.28, 8.43, 17.62], [2.657, 4.26, 20.069], [4.828, 6.138, 15.102], [2.566, 2.79, 17.9], [6.323, 0.484, 19.962], [0.072, 6.059, 14.5], [8.85, 9.43, 14.774], [4.624, 6.748, 18.18], [3.386, 3.372, 14.925], [3.028, 7.254, 15.921], [8.394, 4.526, 14.14], [4.594, 9.377, 17.54], [9.209, 8.294, 16.773]]}, "run_times": ["melt and quench of 2 cells with the learned potential PET-MAD, 64 runs (163 atoms): 2,008 to 6,392 s each on 4 vCPUs (AMD EPYC, Intel Xeon).", "r²SCAN relaxation, 120 runs (163 atoms): 135 to 1,587 s each on 16 vCPUs (AMD EPYC, Intel Xeon).", "HSE06 single point, 3 runs (163 atoms): 745 to 1,022 s each on 16 vCPUs (Intel Xeon)."]}